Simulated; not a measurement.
{"formula": "Sr2Ru7B8", "space_group": "P4_2/m", "property": "Bader charges", "method": {"name": "r²SCAN, with Bader's analysis of the density", "program": "our DFT code", "known_error": "In our tests on over 100 crystals, our DFT code's and VASP's mean charges of an element differed by 0.01 e in the median, and by about 0.3 e at most, in perchlorates, where our DFT code's match a calculation with all the electrons."}, "notes": ["Sites are numbered by element in the order of the structure's list, and are given only where an element's atoms differ by 0.05 e or more.", "A Bader charge is not an oxidation state: in a salt it's usually smaller, and in an alloy it also counts how the atoms share the space.", "Our own script averages the atoms' charges, and gives any maximum of the density on a bond between two like atoms of a non-metal or metalloid to those atoms.", "Electrons between the atoms, as in an electride, count as an atom's unless the density has a maximum there."], "structure": {"cell": {"a": 6.437, "c": 10.168}, "sites": [["Sr", "4j", 0.1091, 0.268, 0], ["Ru", "2e", 0, 0, 0.25], ["Ru", "4j", 0.4064, 0.7133, 0], ["Ru", "8k", 0.2062, 0.6049, 0.2565], ["B", "4h", 0.5, 0.5, 0.1587], ["B", "4i", 0, 0.5, 0.4115], ["B", "8k", 0.1029, 0.276, 0.3297]], "relaxed_in": "r²SCAN", "starting_structure": "a measured one from the Crystallography Open Database"}, "values": {"mean_charges_e": {"Sr": 1.38, "Ru": -0.14, "B": -0.22}, "charges_of_unlike_sites_e": {"Ru1": -0.37, "Ru2": -0.1, "Ru3": -0.1}, "mean_basin_volumes_Å3": {"Sr": 16.7, "Ru": 16.1, "B": 8.0}}, "ground_state": {"method": "r²SCAN", "program": "our DFT code", "energy_above_hull_meV_per_atom": 0, "magnetic_order": "none"}, "run_times": {"this_property": ["Our DFT code, r²SCAN single point with Bader charges (34 atoms, 216 k-points): 56 s on 16 vCPUs (AMD EPYC)."]}}